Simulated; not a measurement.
{"formula": "Ca2TaMoO6", "space_group": "C2/m", "property": "Bader charges", "method": {"name": "r²SCAN+U (U = 2.7 eV on Mo), with Bader's analysis of the density", "program": "our DFT code", "known_error": "In our tests on over 100 crystals, our DFT code's and VASP's mean charges of an element differed by 0.01 e in the median, and by about 0.3 e at most, in perchlorates, where our DFT code's match a calculation with all the electrons."}, "notes": ["A Bader charge is not an oxidation state: in a salt it's usually smaller, and in an alloy it also counts how the atoms share the space.", "Our own script averages the atoms' charges, and gives any maximum of the density on a bond between two like atoms of a non-metal or metalloid to those atoms.", "The values leave out spin–orbit coupling.", "The remaining notes are on the crystal's structure and ground state.", "The gap in r²SCAN+U may be too narrow, but a U on Mo or W can also open a gap in a crystal that is really a metal.", "r²SCAN+U can choose the wrong magnetic order, or give one to a crystal that really has none."], "values": {"mean_charges_e": {"Ca": 1.61, "Ta": 2.98, "Mo": 1.99, "O": -1.37}, "mean_basin_volumes_Å3": {"Ca": 12.0, "Ta": 8.8, "Mo": 12.1, "O": 13.2}}, "structure": {"cell": {"a": 9.623, "b": 5.62, "c": 5.602, "beta": 125.07}, "sites": [["Ca", "4i", 0.2506, 0, 0.7721], ["Ta", "2a", 0, 0, 0], ["Mo", "2d", 0, 0.5, 0.5], ["O", "4i", 0.2396, 0, 0.3476], ["O", "8j", 0.0605, 0.2446, 0.8203]], "relaxed_in": "r²SCAN+U (U = 2.7 eV on Mo)", "starting_structure": "a calculated one from the Alexandria database"}, "ground_state": {"method": "r²SCAN+U", "program": "our DFT code", "energy_above_hull_meV_per_atom": 0, "magnetic_order": "antiferromagnetic"}, "run_times": {"this_property": ["Our DFT code, r²SCAN+U single point with Bader charges (20 atoms, 192 k-points, spin-polarised): 72 s on 16 vCPUs (AMD EPYC)."]}}